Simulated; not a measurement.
{"formula": "CuAu8In2", "space_group": "C2/m", "property": "electric field gradients and quadrupole couplings", "method": {"name": "r²SCAN", "program": "dft", "known_error": "These runs use's own PAW data, which differ from the ground state's."}, "notes": ["The gradients are for atoms at rest. Vzz is the tensor's principal value of largest size. A coupling is the size of eQVzz/h, for the isotope's tabulated quadrupole moment Q (Stone, IAEA, INDC(NDS)-0833, 2021). A site's number counts its element's sites in the structure's order.", "Spin–orbit coupling is left out, which can move the gradients at and beside Au and In. In our tests it moved some heavy elements' by next to nothing, and Bi's in Bi₂Se₃ by over half."], "caution": "Some of these results are doubtful; see the notes after them.", "values": {"sites": {"Cu": {"Vzz_1e21_V_per_m2": -1.39, "asymmetry": 0.11, "isotope": "63Cu", "quadrupole_coupling_size_MHz": 7.37, "highest_NQR_line_MHz": 3.69}, "Au1": {"Vzz_1e21_V_per_m2": 6.61, "asymmetry": 0.94, "Vzz_axis": "along b", "isotope": "197Au", "quadrupole_coupling_size_MHz": 87.4, "highest_NQR_line_MHz": 49.8}, "Au2": {"Vzz_1e21_V_per_m2": -3.24, "asymmetry": 0.5, "Vzz_axis": "along b", "isotope": "197Au", "quadrupole_coupling_size_MHz": 42.9, "highest_NQR_line_MHz": 22.3}, "Au3": {"Vzz_1e21_V_per_m2": 6.45, "asymmetry": 0.06, "Vzz_axis": "towards a neighbouring Au", "isotope": "197Au", "quadrupole_coupling_size_MHz": 85.3, "highest_NQR_line_MHz": 42.7}, "Au4": {"Vzz_1e21_V_per_m2": 9.3, "asymmetry": 0.9, "Vzz_axis": "at 52° to its shortest bond (to Cu)", "isotope": "197Au", "quadrupole_coupling_size_MHz": 123, "highest_NQR_line_MHz": 69.3}, "In": {"Vzz_1e21_V_per_m2": -3.86, "asymmetry": 0.85, "isotope": "115In", "quadrupole_coupling_size_MHz": 72.1, "highest_NQR_line_MHz": 11.3}}}, "structure": {"cell": {"a": 15.381, "b": 4.339, "c": 5.921, "beta": 97.8}, "sites": [["Cu", "2a", 0, 0, 0], ["Au", "4i", 0.0815, 0, 0.4217], ["Au", "4i", 0.1628, 0, 0.8766], ["Au", "4i", 0.2631, 0, 0.3445], ["Au", "4i", 0.4604, 0, 0.2559], ["In", "4i", 0.3546, 0, 0.8182]], "relaxed_in": "r²SCAN", "starting_structure": "a calculated one from the Alexandria database"}, "ground_state": {"method": "r²SCAN", "program": "dft", "energy_above_hull_meV_per_atom": 21, "magnetic_order": "none"}, "notes_on_the_results": {"notes": ["At Au1, a coarser mesh of k-points changes the gradient by 7%.", "At Au2, a coarser mesh of k-points changes the gradient by 11%.", "At Au3, a coarser mesh of k-points changes the gradient by 6%.", "By Löwdin's projections in the DFT code, Au1's d orbitals hold 9.73 electrons, and dxy + dx²−y² − (dxz + dyz)/2 − dz² is 0.00, with z along the axis of Vzz; Au3's d orbitals hold 9.73 electrons, and dxy + dx²−y² − (dxz + dyz)/2 − dz² is +0.01, with z along the axis of Vzz; Au4's d orbitals hold 9.75 electrons, and dxy + dx²−y² − (dxz + dyz)/2 − dz² is −0.01, with z along the axis of Vzz. These counts move charge from anions to cations, so they compare only between sites with like neighbours, and to about 0.03 electron. A positive imbalance makes Vzz more positive, but uneven p orbitals, which aren't counted, often outweigh it.", "The gradient at Au1, Au2, Au3 and Au4 is less sure than the known error says. Those of linear gold(I) were 11 to 38% too small, and those of square-planar gold(III) up to 1.9 mm/s off, most of all where the measured one is near zero.", "At Cu and In, a coarser mesh of k-points may change the gradient by up to a quarter, or by 0.04 × 10²¹ V/m² where it is small.", "Where the asymmetry is near 1, Vzz's sign and axis say little."]}, "run_times": {"this_property": ["r²SCAN single point with electric field gradients (11 atoms, 1,152 k-points): 38 s on 16 vCPUs (Intel Xeon).", "r²SCAN single point with electric field gradients on a coarser k-mesh as a check (11 atoms, 540 k-points): 2.1 min on 4 vCPUs (Intel Xeon).", "r²SCAN single point (11 atoms, 540 k-points): 22 s on 16 vCPUs (AMD EPYC).", "Together these used 25 vCPU-minutes."]}}